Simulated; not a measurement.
{"formula": "HS2IO8", "space_group": "P2_1/c", "property": "refractive index and optical absorption", "method": {"name": "r²SCAN+rVV10 by independent particles, moved to HSE06's gap, without excitons, local fields, phonons or spin–orbit coupling", "program": "dft", "known_error": "In our tests on 54 crystals with direct gaps over 1.2 eV, it missed the refractive index measured below the gap by 3% on average, while Abbe numbers were about a quarter too high, and absorption near the edge was often only half the measured."}, "notes": ["Local fields would lower the index and the absorption most for light polarised perpendicular to its chains. If p, d or f levels of I form a band edge, spin–orbit coupling mixes them, which can brighten a weak or forbidden transition, though not one that parity forbids.", "The remaining notes are on the crystal's structure and ground state.", "The gap in r²SCAN+rVV10 is typically 20 to 30% too narrow, by our tests."], "structure": {"cell": {"a": 11.645, "b": 6.234, "c": 9.347, "beta": 106.28}, "sites": [["H", "4e", 0.0908, 0.1802, 0.3169], ["S", "4e", 0.1124, 0.5114, 0.3731], ["S", "4e", 0.3888, 0.0993, 0.3186], ["I", "4e", 0.3344, 0.5848, 0.2559], ["O", "4e", 0.0152, 0.0428, 0.1805], ["O", "4e", 0.1404, 0.229, 0.9007], ["O", "4e", 0.1572, 0.5682, 0.2324], ["O", "4e", 0.1804, 0.6244, 0.5003], ["O", "4e", 0.2982, 0.5624, 0.8266], ["O", "4e", 0.3164, 0.229, 0.703], ["O", "4e", 0.4465, 0.2057, 0.4552], ["O", "4e", 0.469, -0.0044, 0.2398]], "relaxed_in": "r²SCAN+rVV10", "starting_structure": "a calculated one from the Materials Project"}, "values": {"refractive_index_at_long_wavelengths": 1.79, "electronic_permittivity": 3.22, "refractive_index_at_589_nm": 1.83, "refractive_index_at_589_nm_by_polarisation": {"perpendicular to the ab plane": 1.63, "along b": 1.91, "along a": 1.94}, "birefringence_at_long_wavelengths": 0.273, "birefringence_at_589_nm": 0.308, "abbe_number": 28, "onset_of_direct_absorption_at_1_per_μm_eV": 4.63, "onset_above_band_gap_eV": 0.29, "onset_of_direct_absorption_at_10_per_μm_eV": 4.71, "direct_absorption_at_589_nm_per_μm": 0, "efficiency_of_an_ideal_solar_cell_0.5_μm_thick_by_direct_absorption_percent": 0.0}, "ground_state": {"method": "r²SCAN+rVV10", "program": "dft", "energy_above_hull_meV_per_atom": 0, "magnetic_order": "none"}, "notes_on_the_results": {"notes": ["Every transition is moved up by 1.06 eV, which makes the least direct gap 4.60 eV, as in HSE06. The band gap in HSE06 is 4.34 eV, and without phonons nothing is absorbed between the two.", "The transition across r²SCAN+rVV10's least direct gap, at Γ, is forbidden or nearly so: its Kane energy 2|p|²/m is under 0.01 eV. The first transition at that point whose mean Kane energy is 1 eV or more lies 0.88 eV higher.", "The polarisations' onsets lie close together: their spread, from where one reaches 1 per μm to where all do, is 0.07 eV.", "Up to 12 eV, the mean ε₂, smoothed by 0.1 eV, has peaks of 4.0 at 5.5 eV, 4.1 at 7.2 eV and 3.7 at 11.2 eV.", "The onsets share the error of HSE06's gap. In our tests on crystals other than halides to which it gave 4 to 6 eV, HSE06 missed 14 measured band gaps by 0.4 eV on average, nearly always too narrow, and 28 edges of absorption by as much, either way."]}, "run_times": {"this_property": ["HSE06 single point with band energies (48 atoms, 12 k-points, bands at 7 k-points): 45 s on 32 vCPUs (AMD EPYC).", "r²SCAN+rVV10 single point with independent-particle optics (48 atoms, 32 k-points, 16-point k-mesh for the optics, 296 bands, k·p interpolation between the k-points): 61 s on 16 vCPUs (AMD EPYC).", "r²SCAN+rVV10 single point with independent-particle optics (48 atoms, 32 k-points, 1 k-point for the optics, 81 empty bands): 39 s on 16 vCPUs (AMD EPYC).", "Together these used 51 vCPU-minutes."]}}